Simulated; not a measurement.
{"formula": "ZnFeCrO4", "space_group": "Imma", "property": "refractive index and optical absorption", "method": {"name": "r²SCAN+U by independent particles, moved to HSE06's gap, without excitons, local fields, phonons or spin–orbit coupling", "program": "dft", "known_error": "We have no test on magnets, and in our tests on 54 other crystals with direct gaps over 1.2 eV, it missed the refractive index measured below the gap by 3% on average."}, "notes": ["In a magnet one shift for all transitions is crude, and those within an ion's own shell, which colour many such crystals, are missing.", "The onsets share the error of HSE06's gap. In our tests on 44 magnetic insulators of 3d metals, HSE06 missed the measured gap, mostly an edge of absorption, by 0.7 eV on average, and was usually too wide.", "Coordinates of k are in the reciprocal axes of the conventional cell.", "The remaining notes are on the crystal's structure and ground state.", "In our tests on oxides, the gap in r²SCAN with a U missed measured ones by 0.5 eV on average, and was about as often too wide as too narrow.", "r²SCAN+U can choose the wrong magnetic order, or give one to a crystal that really has none."], "structure": {"cell": {"a": 5.93, "b": 5.943, "c": 8.372}, "sites": [["Zn", "4e", 0, 0.25, 0.6267], ["Fe", "4c", 0.25, 0.25, 0.25], ["Cr", "4a", 0, 0, 0], ["O", "8h", 0, 0.0192, 0.2377], ["O", "8i", 0.2256, 0.25, 0.0078]], "relaxed_in": "r²SCAN+U (U = 2.5 eV on Fe and 1 eV on Cr)", "starting_structure": "a calculated one from the Materials Project"}, "values": {"refractive_index_at_long_wavelengths": 2.13, "electronic_permittivity": 4.52, "refractive_index_at_589_nm": 2.21, "refractive_index_at_589_nm_by_polarisation": {"along a": 2.21, "along b": 2.2, "along c": 2.21}, "birefringence_at_long_wavelengths": 0.008, "birefringence_at_589_nm": 0.014, "abbe_number": null, "onset_of_direct_absorption_at_1_per_μm_eV": 3.1, "onset_above_band_gap_eV": 0.42, "onset_of_direct_absorption_at_10_per_μm_eV": 3.63, "direct_absorption_at_589_nm_per_μm": 0, "efficiency_of_an_ideal_solar_cell_0.5_μm_thick_by_direct_absorption_percent": 5.0}, "ground_state": {"method": "r²SCAN+U", "program": "dft", "energy_above_hull_meV_per_atom": 0, "magnetic_order": "ferrimagnetic"}, "notes_on_the_results": {"notes": ["Every transition is moved up by 1.09 eV, which makes the least direct gap 2.69 eV, as in HSE06. That is also its band gap, to within 0.02 eV.", "The transition across r²SCAN+U's least direct gap, at the zone-boundary point k = (0, 0, 1), is weak: its Kane energy 2|p|²/m is 0.07 eV, as a mean over polarisations (0.22 along a, 0.00 along b and 0.00 along c). No transition at that point up to 3.0 eV higher has a mean Kane energy of 1 eV.", "Direct absorption that is under 1 per μm, but can still matter in a thick piece, begins at the least direct gap of 2.69 eV.", "Some polarisation reaches 1 per μm at 2.77 eV, and at 3.18 eV all of them do, a spread of 0.42 eV. By axis, it is first reached at 2.77 eV along a, 3.16 eV along b and 3.18 eV along c.", "Up to 10 eV, the mean ε₂, smoothed, has peaks of 1.6 at 4.1 eV and 6.3 at 7.1 eV.", "The mean index rises by 0.0747 from 656 to 486 nm, for an Abbe number of 16.2, which doesn't count, since the crystal absorbs at or near those wavelengths.", "Sunlight (AM1.5G) offers 4.2 mA/cm² above the band gap of 2.68 eV, of which a film 500 nm thick on a mirror, with no reflection at its front, absorbs 2.3. With only the radiative loss of a perfect absorber with that gap, a film's efficiency would be 5.0%."]}, "run_times": {"this_property": ["HSE06 single point with band energies (14 atoms, 48 k-points, bands at 4 k-points, spin-polarised): 37 s on 16 vCPUs (Intel Xeon).", "r²SCAN+U single point with independent-particle optics, 2 runs (14 atoms, 300 k-points, spin-polarised): 33 s (1 k-point for the optics, 40 empty bands) and 6.3 min (56 empty bands) on 16 vCPUs (AMD EPYC).", "Together these used 2.0 vCPU-hours."]}}